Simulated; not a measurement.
{"material": "amorphous Si₉₃Ba₇ oxynitride with 77% N", "nominal_atomic_percent": {"Ba": 2.92, "N": 44.83, "O": 13.39, "Si": 38.86}, "how_its_cells_were_made": "The learned potential PET-MAD-S 1.6 cooled 6 melts of about 100 atoms (starting temperature 3700 to 4400 K) at 82 to 96 K/ps, with its pressure corrected to DFT's, to 45% of their starting temperature, and then to 300 K in a few ps. VASP, in r²SCAN+rVV10 without spin, then relaxed each glass's atoms and volume at 0 K. Springs kept the hot anions from pairing. So fast a quench leaves more disorder than a real glass has, and the composition may really crystallise or unmix.", "cell": "Number 6 of 6. One cell's values scatter about the glass's.", "atoms_in_the_cell": {"Ba": 3, "N": 44, "O": 13, "Si": 38}, "structure": {"method": "A learned potential's quench, last relaxed in r²SCAN+rVV10 by our DFT code.", "cubic_cell_side_angstrom": 10.624, "positions_angstrom": {"Ba": [[6.02, 1.02, 8.81], [1.47, 1.77, 4.81], [4.21, 7.65, 8.53]], "N": [[8.56, 1.85, 9.56], [0.65, 2.64, 8.92], [8.5, 9.01, 3.93], [6.83, 2.43, 0.87], [6.67, 7.68, 0.3], [1.35, 9.3, 0.61], [4.48, 3.89, 1.42], [10.48, 10.49, 8.86], [6.43, 10.15, 0.38], [3.88, 4.66, 5.74], [6.62, 5.35, 5.33], [3.6, 2.47, 9.81], [8.27, 3.74, 3.31], [5.58, 3.53, 3.61], [4.6, 6.06, 3.43], [4.15, 7.12, 5.88], [8.54, 6.34, 2.34], [8.97, 8.69, 0.86], [9.49, 3.88, 0.67], [2.8, 0.32, 2.78], [10.52, 5.04, 8.89], [8.51, 6.25, 7.37], [1.94, 5.64, 7.46], [1.6, 6.24, 4.72], [4.8, 10.02, 4.65], [5.4, 1.04, 2.37], [4.95, 8.82, 2.46], [7.16, 0.25, 5.86], [1.77, 4.23, 0.51], [1.97, 7.04, 9.81], [6.63, 8.01, 5.91], [8.04, 9.3, 8.8], [7.44, 4.41, 9.4], [9.64, 6.54, 4.98], [0.13, 7.8, 2.78], [2.6, 7.0, 1.94], [9.23, 8.96, 6.45], [2.53, 2.85, 7.25], [0.05, 7.72, 7.91], [4.88, 9.82, 7.11], [10.61, 10.44, 2.48], [2.63, 3.85, 3.33], [0.13, 4.77, 2.99], [0.28, 4.0, 5.9]], "O": [[5.34, 3.5, 7.78], [3.95, 8.61, 0.17], [2.39, 0.34, 8.88], [8.12, 0.53, 2.29], [8.9, 6.46, 10.21], [9.37, 1.0, 4.55], [7.54, 2.86, 5.66], [6.01, 6.03, 7.85], [4.53, 5.02, 9.73], [4.71, 1.86, 6.02], [2.83, 8.33, 3.94], [1.19, 1.08, 0.45], [9.45, 1.52, 7.01]], "Si": [[2.4, 2.03, 8.79], [1.62, 7.34, 3.41], [5.59, 2.75, 2.05], [9.66, 7.29, 6.55], [0.29, 3.91, 10.23], [3.93, 7.55, 2.94], [1.18, 10.54, 9.89], [9.14, 10.54, 3.34], [7.81, 9.24, 5.56], [6.8, 0.79, 1.45], [7.08, 3.89, 4.42], [3.58, 3.89, 10.62], [8.19, 7.1, 0.89], [9.23, 7.43, 3.55], [7.7, 9.13, 10.36], [5.48, 8.75, 0.87], [9.83, 1.49, 8.6], [1.53, 0.18, 1.8], [2.44, 7.87, 0.48], [0.19, 5.2, 4.74], [8.76, 5.51, 8.91], [8.36, 1.48, 5.78], [5.36, 0.36, 5.92], [2.74, 5.98, 5.98], [8.08, 3.12, 10.5], [4.97, 8.68, 5.82], [5.01, 5.79, 5.06], [1.58, 4.38, 2.21], [4.12, 3.26, 6.69], [5.85, 4.69, 8.78], [10.47, 8.97, 1.56], [9.57, 9.17, 8.15], [0.98, 6.5, 8.63], [7.03, 6.42, 6.58], [1.09, 4.04, 7.37], [9.16, 4.62, 2.3], [4.19, 4.41, 3.03], [4.39, 10.44, 3.05]]}}, "density": {"method": "The volume that VASP's r²SCAN+rVV10 gave after the learned potential's quench.", "known_error": "It was 4% from the measured density (root mean square) in 45 oxide glasses and dense films.", "g_per_cm3": 3.19}, "thermal_conductivity": {"method": "Calculated by the harmonic theory of Allen and Feldman, in r²SCAN+rVV10 without spin, by our plane-wave PAW DFT code. That relaxed the cell's atoms again at its volume, to 0.003 eV/Å, and found its force constants by perturbation theory, at 500 eV and Γ. They were interpolated to 4×4×4 wavevectors, with the long-ranged forces of the Born charges. A mode's diffusivity sums its couplings to the others by the heat flux, and we gave that sum's delta function a Gaussian's standard deviation of 1.7 meV, which is four spacings of the lower half of the modes. The modes have Bose–Einstein statistics, and the structure is frozen at every temperature. Anharmonicity, the long free paths of sound waves, any electrons' heat and a film's interfaces are left out.", "known_error": "It usually reads low, and it failed its check on films. For about 55 bulk oxide glasses at room temperature, it gave a median 0.8 of the measured value, and 0.65 to 1.1 for eight in ten. About a quarter of those were measured as diffusivities, which we multiplied by our own heat capacities. For 19 oxide and nitride films the median was 0.8 too, but that range was 0.5 to 1.6, and it predicted the changes between one laboratory's films no better than assuming none. In–Zn and In–Ga–Zn oxides read 0.45 to 0.75, and no oxide of Hf or Zr could be checked. Other temperatures are nearly unchecked, and the cold values can be much lower still, as Si₃N₄'s was at 100 K.", "at_300_k_w_per_m_k": 1.15, "along_x_y_and_z_at_300_k_w_per_m_k": [1.24, 1.07, 1.14], "by_temperature_w_per_m_k": {"100 K": 0.429, "150 K": 0.689, "200 K": 0.888, "250 K": 1.04, "300 K": 1.15, "400 K": 1.31, "500 K": 1.4, "600 K": 1.46}}, "dielectric_response": {"method": "Perturbation theory in r²SCAN+rVV10 by our DFT code, on a shifted 2×2×2 mesh, with the ions' part from the harmonic modes at Γ. One soft mode can dominate that part in a cell.", "known_error": "These weren't themselves checked against measurements. In 356 oxide cells both constants were a median 2% above those of a method in VASP, whose static constant erred by about 25% against measured oxides. That one was 1.6 to 1.8 times too high for five of nine films with much La or Zr, and only 0.4 to 0.6 of the four highest measured constants, those of Nb₂O₅, SrTa₂O₆, LaLuO₃ and a bismuth borate.", "electronic_dielectric_constant": 3.7, "static_dielectric_constant": 8.54, "mean_born_charges_e": {"Ba": 2.78, "N": -2.38, "O": -2.02, "Si": 3.23}}, "run_times": ["r²SCAN+rVV10 relaxation, perturbation theory with a field and Allen–Feldman sums in our DFT code (98 atoms): 348 s on 16 vCPUs (AMD EPYC)."]}